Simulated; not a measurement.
{"formula": "Na2NiAlF7", "space_group": "Imma", "property": "altermagnetism and spin splitting", "method": {"name": "r²SCAN+U (U = 2.4 eV on Ni)", "program": "dft", "known_error": "Its classing of a given order agreed with a second analysis for all 137 antiferromagnets in our tests, and r²SCAN overstated the largest splitting by 40% in the one metal that we set against photoemission (Yang et al., arXiv:2405.12575)."}, "notes": ["These values belong to the calculated collinear order, which may well not be the real one, and another order would have others.", "A mean splitting is over a k-mesh with points where symmetry allows no splitting, which in our tests made it typically 5% too low, and can hide most of a small one.", "The remaining notes are on the crystal's structure and ground state.", "In our tests on five chlorides and bromides, the gap in r²SCAN with a U was up to 1.5 eV too narrow. We have tested no fluoride, whose gap may be several eV too narrow.", "r²SCAN+U can choose the wrong magnetic order, or give one to a crystal that really has none."], "caution": "Some of these results are doubtful; see the notes after them.", "values": {"is_altermagnet": true, "largest_spin_moment_within_a_sphere_μB": 1.75, "wave_type": "d", "mean_splitting_in_the_top_1_eV_of_filled_states_eV": 0.008, "mean_splitting_in_the_bottom_1_eV_of_empty_states_eV": 0.01, "largest_splitting_in_those_filled_states_eV": 0.076, "is_clearly_below_other_sorts_of_order": false, "best_other_order_less_best_altermagnet_meV_per_magnetic_atom": 0.4}, "measured": ["Measured on Na2NiAlF7 (phase not stated): ordered moment 1.1 μB (for Ni, 4.2 K, neutron diffraction)."], "structure": {"cell": {"a": 7.029, "b": 10.033, "c": 7.324}, "sites": [["Na", "4a", 0, 0, 0], ["Na", "4c", 0.25, 0.25, 0.25], ["Ni", "4d", 0.25, 0.25, 0.75], ["Al", "4b", 0, 0, 0.5], ["F", "4e", 0, 0.25, 0.8735], ["F", "8h", 0, 0.084, 0.2781], ["F", "16j", 0.187, 0.1124, 0.5651]], "relaxed_in": "r²SCAN+U (U = 2.4 eV on Ni)", "starting_structure": "a calculated one from the Materials Project"}, "ground_state": {"method": "r²SCAN+U", "program": "dft", "energy_above_hull_meV_per_atom": 4, "magnetic_order": "antiferromagnetic"}, "notes_on_the_results": {"notes": ["In the calculated order, spins are opposed in all of the Ni–Ni pairs at 3.51 Å. The real crystal's pattern can be another.", "It is an altermagnet, of d-wave type. No translation or inversion takes one spin's atoms to the other's, but a twofold rotation does. So the two spins' bands are split, with a sign that changes across two surfaces through Γ. Of the orders that were searched, the best that isn't an altermagnet lies within 0.5 meV per Ni of it, which is too close to rank. That compares the best order of each sort on the structure and k-points of the search's rougher runs, and so leaves out what each gains by relaxing. An order that alternates from cell to cell is no altermagnet. For each of the 4 distinct ways to double the cell, the one that is most like this order was also run, with no atom moved from this order's own relaxed structure. The lowest of those, which alternates across the (011) planes, lies within 0.5 meV per Ni of it, which is too close to rank. The energy that is given for the best other order counts the lowest of the doubled cells too.", "The splittings leave out spin–orbit coupling, and are between each band and the same band of the other spin at its k-point. The largest splitting found in the top 1 eV of the filled states is 0.076 eV, between −0.46 and −0.39 eV from the valence top, at the zone-boundary point k = (0.5, 0, 0.5). Bands are paired in order of energy, which understates a splitting where they cross. Here k is in the reciprocal axes of the conventional cell."]}, "run_times": {"this_property": ["r²SCAN+U single point, 5 runs (spin-polarised): from 10 s (22 atoms, 4×4×4 k-mesh) to 35 s (44 atoms, 32 k-points) on 16 vCPUs (AMD EPYC), summing to 1.8 min."]}}